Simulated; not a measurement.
{"conductor": "RuAl (CsCl type)", "grain_boundary": "asymmetric 55.9° tilt boundary about [110], (-1 1 11)/(-7 7 5)", "series": ["Asymmetric tilt boundaries about [110] in RuAl (CsCl type)", "The asymmetric 55.9° tilt boundary about [110], (-1 1 11)/(-7 7 5) in cubic conductors"], "method_of_the_energies": "Plane-wave PAW DFT in our DFT code, at 0 K, without vibrations or spin–orbit coupling. The periodic cell has 382 atoms, and two boundaries about 26 Å apart, which an inversion makes alike. r²SCAN relaxed its atoms (to 0.015 eV/Å, on a coarser mesh, and without the program's test for saddles) and its third vector. The energies are single points on a mesh of 20 k-points in the whole zone, in a single layer along the normal, with a Gaussian smearing of 0.15 eV extrapolated to none, and with the search for lower electronic states on. Those in PBEsol and RPBE are on r²SCAN's structures, scaled evenly to each method's own bulk volume. The plane waves fade out smoothly around 450 eV in r²SCAN, 450 eV in PBEsol and 450 eV in RPBE. The boundary's energy is the excess over the perfect crystal, on the same k-points in the plane, so that much of their error cancels.", "method_of_the_resistance": "Landauer transmission at zero bias between two semi-infinite perfect crystals, from plane-wave PAW DFT in our DFT code, in r²SCAN, PBEsol and LAK (the meta-GGA of Lebeda, Aschebrock and Kümmel), all on one structure. The junction's potential comes from a slab of 416 atoms, with about 15 Å or more of each crystal, k-points that span 38 Å or more, a Gaussian smearing of 0.1 eV and no search for lower electronic states. Each crystal's potential comes from a bulk run of its own. The plane waves fade out smoothly around 450 eV in r²SCAN, 360 eV in PBEsol and 570 eV in LAK. The conductance per area, G, is averaged over the electrons' energies at 300 K, with the atoms at rest, and is summed over 46 inequivalent k-points in r²SCAN, on a fixed mesh of 22×4. With G₁ and G₂ the perfect crystals' ballistic conductances, the specific resistance is 1/G − (1/G₁ + 1/G₂)/2, a formula that takes the arriving electrons' directions to be randomised. 1 fΩ m² is 10⁻¹⁵ Ω m². The junction is one boundary of the periodic cell, cut midway to the next on each side, and not relaxed again. The program's second, refined self-consistent run was left out.", "structure_found_by": "Learned potentials only proposed the structures. 4 independent searches, and one more from their best, made 11,808 trials on the learned NEP89 and PET-MAD-XS, many with annealing, that varied the grains' slide and the boundary's number of atoms, and exchanged unlike atoms, at the crystal's own composition. The learned PET-MAD ranked the best, and another learned potential annealed the lowest again. r²SCAN relaxed 10 candidates, and this is the lowest that ended soundly, as the relaxation's mesh ranked them. No larger repeat was tried, and the search kept the boundary to a layer about 10 Å thick.", "tests": "These tests began from our usual meshes, which have a single layer of k-points along the normal. We tested one randomly drawn high-angle boundary in each of nine conductors, in r²SCAN. Grains about 1.7 times as thick changed the energy by at most 3%. Outside MoSi2, they changed the resistance by 4% in Cu and by under 2% in the rest. In six, 18 Å of each crystal in place of 11, and a finer sum over k-points, each changed the resistance by under 1%. MoSi2's changed by 7% with a longer slab and by 2% with a finer sum. Searches twice as long, from other seeds, changed the energy by at most 1.9% for eight boundaries in elemental metals and eight in compounds, but two of their resistances by 5 and 9%. For one boundary each in CoAl, RhAl, IrAl, NiSi and NiSi2, 22 Å of each crystal in place of 15 changed the resistance by at most 0.4%, though a crystal's potential had strayed by up to 0.5 eV. On 15 ordered grain boundaries in 11 conductors, 25 Å of each crystal in the slab changed the resistance by at most 0.5%. As a second code, SIESTA with TBtrans repeated 21 of our smaller general boundaries and faults in PBEsol, on the same structures and by the same formula. Of those, 9 had guests, and all were drawn at random. Our DFT code's whole resistance differed from SIESTA's by a median 0.9%, and by at most 19%.", "lab_check": "We found no usable measurement of the resistance of a boundary or fault in such a compound. On elemental metals' clean boundaries this method missed its lab check, as in earlier studies, since real polycrystals resisted up to several times as much. These energies haven't been compared with measurements.", "geometry": {"chosen": "As one of a series of tilts about [110], with unlike planes on the two sides.", "lower grain": {"plane": "(-1 1 11)", "along_x": "[-1 -1 0]"}, "upper grain": {"plane": "(-7 7 5)", "along_x": "[-1 -1 0]"}, "disorientation_deg": 55.9, "that_smallest_equivalent_rotation's_axis_from_the_boundary's_normal_deg": 90, "sigma": 41, "largest_strain_of_either_grain_in_the_plane_percent": 0.0, "r²SCAN_lattice_constants_A": [2.983, 2.983, 2.983]}, "energy_J_m2": {"r²SCAN": 1.7, "PBEsol": 1.69, "RPBE": 1.51}, "resistance": {"r²SCAN": {"specific_resistance_fOhm_m2": 1.19, "conductance_per_fOhm_m2": 0.5159, "perfect_crystal's_ballistic_conductance_per_fOhm_m2": {"lower grain": 1.28, "upper grain": 1.39}, "percent_of_channels_reflected": {"lower grain": 59.6, "upper grain": 62.8}, "percent_that_must_reflect_for_want_of_a_channel_at_the_same_wavevector_of_this_cell": {"lower grain": 4.0, "upper grain": 12.0}, "change_in_the_resistance_on_every_other_k_point_percent": 0.1}, "PBEsol": {"specific_resistance_fOhm_m2": 1.13, "conductance_per_fOhm_m2": 0.5314, "perfect_crystal's_ballistic_conductance_per_fOhm_m2": {"lower grain": 1.28, "upper grain": 1.38}, "percent_of_channels_reflected": {"lower grain": 58.6, "upper grain": 61.5}, "percent_that_must_reflect_for_want_of_a_channel_at_the_same_wavevector_of_this_cell": {"lower grain": 5.0, "upper grain": 12.0}, "change_in_the_resistance_on_every_other_k_point_percent": 0.0}, "LAK": {"specific_resistance_fOhm_m2": 1.27, "conductance_per_fOhm_m2": 0.4934, "perfect_crystal's_ballistic_conductance_per_fOhm_m2": {"lower grain": 1.27, "upper grain": 1.38}, "percent_of_channels_reflected": {"lower grain": 61.0, "upper grain": 64.2}, "percent_that_must_reflect_for_want_of_a_channel_at_the_same_wavevector_of_this_cell": {"lower grain": 4.0, "upper grain": 12.0}, "change_in_the_resistance_on_every_other_k_point_percent": 0.0}}, "its_range_across_methods_as_percent_of_their_mean": 11.6, "resistivity_that_one_such_boundary_across_a_line_every_10_nm_would_add_uOhm_cm": {"r²SCAN": 11.9, "PBEsol": 11.3, "LAK": 12.7}, "resistance_over_that_of_a_wall_that_scatters_every_electron_at_random": {"r²SCAN": 1.6, "PBEsol": 1.5, "LAK": 1.7}, "copper_by_the_same_methods": {"of": "the same boundary", "specific_resistance_fOhm_m2": {"r²SCAN": 0.128, "PBEsol": 0.128, "LAK": 0.131}, "this_one's_over_that": {"r²SCAN": 9.3, "PBEsol": 8.8, "LAK": 9.7}}, "another_form_of_this_boundary": {"about": "In r²SCAN, the next form, as the relaxation's mesh ranked them.", "energy_J_m2": 1.73, "specific_resistance_fOhm_m2": 1.26}, "the_boundary": {"about": "In r²SCAN, against the perfect crystal with as many atoms. An atom is disturbed if its dozen or so nearest neighbours lie, as a root mean square, over 0.26 Å from their places on either side, where one of the wrong element counts as missing.", "repeat's_area_A2": 98.7, "excess_volume_A3_per_A2": 0.28, "disturbed_atoms_per_nm2": 36.5, "thickness_of_their_layer_A": 7.4, "change_in_pairs_within_2.78_A_per_nm2": {"Al–Al": 13.2, "Al–Ru": -29.4, "Ru–Ru": 4.1}, "shortest_distances_A": {"Al–Al": {"here": 2.48, "in_the_bulk": 2.98}, "Al–Ru": {"here": 2.3, "in_the_bulk": 2.58}, "Ru–Ru": {"here": 2.62, "in_the_bulk": 2.98}}, "roomiest_hole's_distance_to_its_atoms_A": {"here": 2.04, "in_the_bulk": 1.67}}, "structure": {"repeat_in_the_plane_A": [[4.2186, 0.0, 0.0], [2.1093, 23.3935, 0.0]], "lower_crystal": {"fills_the_heights_below_A": -0.067, "vectors_A": [[-4.2186, 0.0, 0.0], [-2.1093, -23.3935, 0.0], [-2.1093, -2.0921, 0.269]], "atoms_A": [["Ru", 3.164, 11.697, 0.0], ["Al", 1.055, 11.887, 1.479]]}, "atoms_between_A": [["Ru", 3.164, 11.697, 0.0], ["Al", 3.164, 22.353, 0.126], ["Ru", 1.055, 9.589, 0.278], ["Al", 5.274, 20.265, 0.388], ["Ru", 3.164, 7.494, 0.555], ["Al", 3.163, 18.185, 0.65], ["Ru", 1.055, 5.401, 0.833], ["Al", 5.273, 16.096, 0.917], ["Ru", 3.164, 3.314, 1.1], ["Al", 3.164, 13.994, 1.191], ["Ru", 1.055, 1.23, 1.361], ["Al", 5.274, 11.89, 1.465], ["Ru", 5.273, 22.535, 1.617], ["Al", 3.164, 9.78, 1.745], ["Ru", 3.165, 20.46, 1.874], ["Al", 1.055, 7.676, 2.035], ["Ru", 5.273, 18.372, 2.138], ["Al", 3.164, 5.591, 2.317], ["Ru", 3.165, 16.286, 2.393], ["Al", 1.055, 3.508, 2.586], ["Ru", 5.274, 14.187, 2.656], ["Al", 3.165, 1.419, 2.847], ["Ru", 3.165, 12.077, 2.927], ["Al", 3.164, 22.728, 3.104], ["Ru", 1.056, 9.972, 3.211], ["Al", 5.274, 20.635, 3.369], ["Ru", 3.164, 7.872, 3.509], ["Al", 3.164, 18.564, 3.622], ["Ru", 1.055, 5.782, 3.81], ["Al", 5.274, 16.476, 3.872], ["Ru", 3.164, 3.695, 4.077], ["Al", 3.164, 14.391, 4.117], ["Ru", 1.056, 1.61, 4.333], ["Al", 5.275, 12.275, 4.386], ["Ru", 5.273, 22.91, 4.594], ["Al", 3.164, 10.16, 4.674], ["Ru", 3.165, 20.827, 4.855], ["Al", 1.056, 8.051, 4.985], ["Ru", 5.273, 18.735, 5.123], ["Al", 3.164, 5.967, 5.293], ["Ru", 3.166, 16.667, 5.357], ["Al", 1.055, 3.901, 5.564], ["Ru", 5.274, 14.574, 5.594], ["Al", 3.165, 1.808, 5.826], ["Ru", 3.166, 12.497, 5.83], ["Al", 3.164, 23.099, 6.076], ["Ru", 1.055, 10.353, 6.113], ["Al", 5.275, 20.981, 6.35], ["Ru", 3.167, 8.233, 6.463], ["Al", 3.163, 18.918, 6.605], ["Ru", 1.056, 6.16, 6.813], ["Al", 5.276, 16.826, 6.851], ["Al", 3.164, 14.783, 7.072], ["Ru", 3.165, 4.112, 7.092], ["Al", 5.276, 12.673, 7.289], ["Ru", 1.056, 2.025, 7.29], ["Al", 3.163, 10.623, 7.489], ["Ru", 5.274, 23.258, 7.526], ["Ru", 3.167, 21.152, 7.834], ["Al", 1.059, 8.388, 7.932], ["Ru", 5.273, 19.053, 8.128], ["Ru", 3.168, 17.046, 8.373], ["Al", 3.165, 6.387, 8.409], ["Ru", 5.273, 14.927, 8.566], ["Al", 1.055, 4.342, 8.605], ["Al", 3.166, 2.15, 8.757], ["Ru", 3.167, 12.877, 8.774], ["Al", 1.054, 0.086, 8.934], ["Ru", 1.055, 10.701, 8.956], ["Ru", 3.169, 8.794, 9.236], ["Al", 5.277, 21.241, 9.327], ["Al", 3.164, 19.279, 9.681], ["Al", 5.276, 17.172, 9.914], ["Al", 3.164, 15.148, 10.027], ["Ru", 3.164, 4.446, 10.087], ["Ru", 1.055, 6.754, 10.122], ["Al", 5.276, 12.908, 10.204], ["Ru", 1.057, 2.341, 10.239], ["Al", 3.164, 10.953, 10.294], ["Ru", 3.164, 0.111, 10.403], ["Ru", 3.167, 21.572, 10.689], ["Ru", 3.166, 17.395, 11.357], ["Al", 3.163, 7.926, 11.368], ["Ru", 1.054, 9.467, 11.493], ["Ru", 5.274, 19.507, 11.517], ["Ru", 5.275, 15.071, 11.561], ["Al", 1.055, 4.534, 11.587], ["Al", 3.166, 2.289, 11.605], ["Ru", 3.166, 13.108, 11.642], ["Al", 1.055, 0.304, 11.741], ["Ru", 3.164, 5.758, 12.355], ["Al", 3.165, 10.757, 12.767], ["Al", 3.164, 20.531, 12.792], ["Al", 3.166, 15.485, 12.813], ["Al", 5.275, 17.253, 12.944], ["Ru", 5.274, 22.113, 12.961], ["Al", 1.055, 7.202, 12.963], ["Ru", 5.275, 12.35, 12.993], ["Ru", 1.057, 2.363, 13.105], ["Ru", 3.165, 8.513, 13.74], ["Al", 3.166, 3.703, 13.818], ["Ru", 3.166, 18.342, 13.867], ["Al", 3.165, 13.356, 14.165], ["Ru", 1.056, 4.977, 14.25], ["Al", 3.165, 23.354, 14.25], ["Al", 1.056, 9.894, 14.295], ["Ru", 5.274, 14.875, 14.424], ["Al", 5.275, 19.809, 14.457], ["Ru", 3.165, 1.353, 14.704], ["Al", 3.165, 6.269, 14.992], ["Ru", 3.166, 11.148, 15.162], ["Ru", 3.165, 21.078, 15.212], ["Al", 3.165, 16.148, 15.358], ["Ru", 1.056, 7.613, 15.577], ["Al", 1.056, 2.685, 15.624], ["Ru", 5.275, 17.529, 15.695], ["Al", 5.275, 12.559, 15.746], ["Al", 5.275, 22.435, 15.863], ["Ru", 3.166, 4.019, 16.247], ["Al", 3.165, 8.884, 16.335], ["Al", 3.165, 18.82, 16.504], ["Ru", 3.166, 13.88, 16.511], ["Ru", 1.056, 0.351, 16.682], ["Al", 1.057, 5.35, 16.842], ["Ru", 1.056, 10.265, 16.937], ["Al", 5.275, 15.261, 17.06], ["Ru", 5.275, 20.172, 17.103], ["Al", 3.165, 1.689, 17.318], ["Ru", 3.166, 6.644, 17.541], ["Al", 3.165, 11.584, 17.693], ["Ru", 3.167, 16.566, 17.783], ["Al", 3.166, 21.459, 17.83], ["Ru", 1.056, 3.038, 18.085], ["Al", 1.057, 7.992, 18.158], ["Ru", 5.275, 12.951, 18.31], ["Al", 5.276, 17.908, 18.337], ["Ru", 5.276, 22.808, 18.504], ["Al", 3.165, 4.375, 18.768], ["Ru", 3.167, 9.308, 18.874], ["Al", 3.166, 14.271, 19.023], ["Ru", 3.167, 19.205, 19.066], ["Al", 1.057, 0.738, 19.232], ["Ru", 1.056, 5.711, 19.406], ["Al", 1.058, 10.657, 19.503], ["Ru", 5.275, 15.62, 19.625], ["Al", 5.276, 20.534, 19.7], ["Ru", 3.167, 2.076, 19.91], ["Al", 3.165, 7.033, 20.085], ["Ru", 3.168, 11.978, 20.217], ["Al", 3.166, 16.932, 20.32], ["Ru", 3.167, 21.855, 20.412], ["Al", 1.058, 3.421, 20.618], ["Ru", 1.056, 8.373, 20.734], ["Al", 5.277, 13.328, 20.855], ["Ru", 5.275, 18.264, 20.945], ["Al", 5.276, 23.187, 21.084], ["Ru", 3.167, 4.752, 21.294], ["Al", 3.166, 9.694, 21.421], ["Ru", 3.168, 14.647, 21.542], ["Al", 3.166, 19.582, 21.63], ["Ru", 1.058, 1.126, 21.786], ["Al", 1.058, 6.089, 21.954], ["Ru", 1.057, 11.034, 22.072], ["Al", 5.277, 15.984, 22.184], ["Ru", 5.276, 20.913, 22.291], ["Al", 3.167, 2.461, 22.467], ["Ru", 3.168, 7.416, 22.63], ["Al", 3.166, 12.362, 22.757], ["Ru", 3.168, 17.307, 22.858], ["Al", 3.167, 22.239, 22.978], ["Ru", 1.058, 3.798, 23.158], ["Al", 1.059, 8.75, 23.291], ["Ru", 5.276, 13.695, 23.411], ["Al", 5.277, 18.636, 23.513], ["Ru", 3.167, 0.179, 23.655], ["Al", 3.167, 5.133, 23.841], ["Ru", 3.169, 10.077, 23.966], ["Al", 3.167, 15.024, 24.084], ["Ru", 3.168, 19.964, 24.188], ["Al", 1.058, 1.512, 24.345], ["Ru", 1.058, 6.466, 24.507], ["Al", 1.059, 11.409, 24.629], ["Ru", 5.277, 16.355, 24.743], ["Al", 5.278, 21.292, 24.86], ["Ru", 3.168, 2.846, 25.027], ["Al", 3.168, 7.795, 25.184], ["Ru", 3.169, 12.737, 25.3], ["Al", 3.169, 17.684, 25.411], ["Ru", 3.169, 22.625, 25.537], ["Al", 1.059, 4.183, 25.713], ["Ru", 1.059, 9.125, 25.851], ["Al", 5.278, 14.069, 25.964]], "upper_crystal": {"fills_the_heights_above_A": 26.032, "vectors_A": [[-4.2186, 0.0, 0.0], [-2.1093, -23.3935, 0.0], [0.0, 9.8899, 0.269]], "atoms_A": [["Ru", 3.169, 12.737, 25.292], ["Al", 1.06, 14.069, 25.964]]}}, "notes_on_the_results": {"doubts": ["In r²SCAN another form, within 0.04 J/m² of this one, resists 6% more."]}, "run_times": ["r²SCAN relaxation of the bulk, in our DFT code (2 atoms): 8 s on 16 vCPUs (AMD EPYC).", "search for the boundary's low forms, on the learned potentials NEP89, PET-MAD-XS and PET-MAD, 5 runs: 10,878 to 11,021 s each on 32 vCPUs (AMD EPYC, Intel Xeon).", "anneals by molecular dynamics, and relaxations with a learned potential, and not DFT, 3 runs (354 to 382 atoms): 681 to 978 s each on one shared H100.", "r²SCAN relaxation of a form of the boundary, in our DFT code, 10 runs (354 to 382 atoms): 17 to 30 s each on one H100.", "r²SCAN single points of the grains' perfect crystals, in our DFT code, 2 runs (2 atoms): 7 to 16 s each on one H100.", "r²SCAN single point of the bicrystal, in our DFT code, 2 runs (376 to 382 atoms): 126 to 144 s each on one H100.", "PBEsol relaxation of the bulk, in our DFT code (2 atoms): 6 s on 16 vCPUs (AMD EPYC).", "PBEsol single point of the bicrystal, in our DFT code (382 atoms): 66 s on one H100.", "PBEsol single points of the grains' perfect crystals, in our DFT code (2 atoms): 12 s on one H100.", "RPBE relaxation of the bulk, in our DFT code (2 atoms): 6 s on 16 vCPUs (AMD EPYC).", "RPBE single point of the bicrystal, in our DFT code (382 atoms): 56 s on one H100.", "RPBE single points of the grains' perfect crystals, in our DFT code (2 atoms): 12 s on one H100.", "r²SCAN transmission in our DFT code, 2 runs (413 to 416 atoms): 327 to 337 s each on one H100.", "PBEsol transmission in our DFT code (416 atoms): 277 s on one H100.", "LAK transmission in our DFT code (416 atoms): 456 s on one H100."]}